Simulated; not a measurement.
{"conductor": "CoSi2 (fluorite)", "boundary": "Σ3 (112)[1-10] symmetric tilt boundary", "disorientation_deg": 60.0, "guest": "C in place of Si", "series": ["The resistance that guests add to the Σ3 (112)[1-10] symmetric tilt boundary of CoSi2 (fluorite)", "The resistance that C adds to conductors' grain boundaries"], "method": "Landauer transmission at zero bias between two semi-infinite perfect crystals, from plane-wave PAW DFT in our DFT code, in r²SCAN, PBEsol and LAK (the meta-GGA of Lebeda, Aschebrock and Kümmel), all on one structure. The junction's potential comes from a slab of 135 atoms, with about 15 Å or more of each crystal, k-points that span 38 Å or more, a Gaussian smearing of 0.1 eV and no search for lower electronic states. Each crystal's potential comes from a bulk run of its own. The plane waves fade out smoothly around 510 eV in r²SCAN, 390 eV in PBEsol and 570 eV in LAK. The conductance per area, G, is averaged over the electrons' energies at 300 K, with the atoms at rest, and is summed over 638 inequivalent k-points in r²SCAN, which the program refined. With G₁ and G₂ the perfect crystals' ballistic conductances, the specific resistance is 1/G − (1/G₁ + 1/G₂)/2, a formula that takes the arriving electrons' directions to be randomised. 1 fΩ m² is 10⁻¹⁵ Ω m². Those sizes and methods are of the cell with 2.89 guests per nm². The clean boundary has the same cutoffs, in its own repeat.", "structure_found_by": "The clean boundary is flat, ordered and at 0 K. 869 trials on interatomic potentials, ranked by the learned potential PET-MAD, proposed its forms, at the crystal's own composition. r²SCAN relaxed the best in a periodic bicrystal, whose boundaries are about 12 Å apart, and this is the lowest that ended soundly, or the simplest that ties with it. It was then set between two perfect crystals at r²SCAN's lattice, which were held at the offset of that bicrystal's grains, and r²SCAN relaxed the 19 Å between them again, in a slab with about 7 Å or more of each. At 0.96 guests per nm², a learned potential proposed the guest's sites, r²SCAN relaxed 9 of them, and the lowest sound one was taken. Each denser cell starts from that site in a smaller repeat, with no new search, so it needn't be the lowest form at its coverage, and whether it would form wasn't calculated. Every cell was relaxed as a bicrystal with guests at one of its two boundaries, whose grains could part and slide, and then between perfect crystals as the clean one was. The guests are an ordered array, and not a random one. The dilute guest had no moment over 0.1 μB, so no cell has spin.", "tests": "On 15 ordered grain boundaries in 11 conductors, 25 Å of each crystal in the slab changed the resistance by at most 0.5%. Relaxing a region about 10 Å thicker around each of those boundaries changed its resistance by at most 2%. As a second code, SIESTA with TBtrans repeated 200 of our smaller ordered boundaries in PBEsol, on the same structures and by the same formula. Of those, 95 had a guest, and 183 were drawn at random. It gave no result on 2 more. Our DFT code's whole resistance differed from SIESTA's by a median 1.3%, and by at most 20%. In seven null tests, in which the guest was the host's own atom in a shaken supercell, the resistance came within 1.5% of the clean boundary's, and our margin for a real change is twice that. Without the refined run, what the guests add in the main method moved by a median 0.2% of the clean boundary's resistance, and by at most 3%, in 51 cells of 19 cases. A null test at copper's coherent twin was then 3.6% off, so without that run the margin is 7% at a boundary that reflects under a tenth.", "lab_check": "We found no usable measurement of what a known amount of an impurity adds to a boundary's resistance. On elemental metals' clean boundaries this method missed its lab check, as in earlier studies, since real polycrystals resisted up to several times as much.", "the_dilute_site": {"about": "In r²SCAN, PBEsol and RPBE, on r²SCAN's structures, scaled to each method's lattice, at a fixed length and at 0 K. A negative energy favours the boundary over the guest's lowest such site in the bulk. In 20 tests, twice the area moved such an energy by about 0.04 eV on average (3 to 6% of the mean size), and by 0.2 eV at most. The lab check above isn't of these energies.", "sort": "in place of Si", "distance_from_the_boundary's_plane_A": 1.55}, "by_coverage": [{"guests_per_nm2": 0.96, "guests'_spacing_along_their_rows_and_between_those_A": [9.2, 11.3], "doubts": ["Some of these results are doubtful; see the notes after them."], "results": {"r²SCAN": {"specific_resistance_fOhm_m2": 1.86, "conductance_per_fOhm_m2": 0.3233, "perfect_crystal's_ballistic_conductance_per_fOhm_m2": 0.811, "percent_of_channels_reflected": 60.1, "program's_estimate_of_the_k_sum's_error_in_the_conductance_percent": 0.6}, "PBEsol": {"specific_resistance_fOhm_m2": 1.77, "conductance_per_fOhm_m2": 0.334, "perfect_crystal's_ballistic_conductance_per_fOhm_m2": 0.817, "percent_of_channels_reflected": 59.1, "program's_estimate_of_the_k_sum's_error_in_the_conductance_percent": 0.5}, "LAK": {"specific_resistance_fOhm_m2": 1.94, "conductance_per_fOhm_m2": 0.3146, "perfect_crystal's_ballistic_conductance_per_fOhm_m2": 0.806, "percent_of_channels_reflected": 61.0, "program's_estimate_of_the_k_sum's_error_in_the_conductance_percent": 0.5}}, "clean_boundary's_specific_resistance_fOhm_m2": {"r²SCAN": 1.71, "PBEsol": 1.6, "LAK": 1.8}, "added_resistance_fOhm_m2": {"r²SCAN": 0.15, "PBEsol": 0.17, "LAK": 0.13}, "added_as_percent_of_the_clean": {"r²SCAN": 9, "PBEsol": 10, "LAK": 7}, "agreement": "All 3 methods with a value have it raise the resistance, by 7% to 10%.", "in_r²SCAN": {"guest's_neighbours_within_1.25_times_its_shortest_bonds_A": {"Co": [1.88, 1.91, 2.0, 2.0], "Si": [2.27]}, "widening_over_the_clean_boundary_A": -0.05, "grains'_slide_from_the_start_A": 0.07, "largest_change_in_a_distance_under_3.5_A_from_the_start_A": 0.07, "guest's_Bader_charge_e": -0.96}, "notes_on_the_results": {"doubts": ["In r²SCAN and PBEsol and LAK this cell or the clean one lacks the second, refined self-consistent run, so their difference is less sure."]}}, {"guests_per_nm2": 2.89, "guests'_spacing_along_their_rows_and_between_those_A": [3.8, 9.2], "doubts": ["Some of these results are doubtful; see the notes after them."], "results": {"r²SCAN": {"specific_resistance_fOhm_m2": 2.7, "conductance_per_fOhm_m2": 0.2543, "perfect_crystal's_ballistic_conductance_per_fOhm_m2": 0.812, "percent_of_channels_reflected": 68.7, "program's_estimate_of_the_k_sum's_error_in_the_conductance_percent": 0.7}, "PBEsol": {"specific_resistance_fOhm_m2": 2.56, "conductance_per_fOhm_m2": 0.2643, "perfect_crystal's_ballistic_conductance_per_fOhm_m2": 0.818, "percent_of_channels_reflected": 67.7, "program's_estimate_of_the_k_sum's_error_in_the_conductance_percent": 0.7}, "LAK": {"specific_resistance_fOhm_m2": 2.86, "conductance_per_fOhm_m2": 0.244, "perfect_crystal's_ballistic_conductance_per_fOhm_m2": 0.807, "percent_of_channels_reflected": 69.8, "program's_estimate_of_the_k_sum's_error_in_the_conductance_percent": 0.7}}, "clean_boundary's_specific_resistance_fOhm_m2": {"r²SCAN": 1.71, "PBEsol": 1.6, "LAK": 1.8}, "added_resistance_fOhm_m2": {"r²SCAN": 0.99, "PBEsol": 0.96, "LAK": 1.05}, "added_as_percent_of_the_clean": {"r²SCAN": 58, "PBEsol": 60, "LAK": 58}, "agreement": "All 3 methods with a value have it raise the resistance, by 58% to 60%.", "in_r²SCAN": {"guest's_neighbours_within_1.25_times_its_shortest_bonds_A": {"Co": [1.81, 1.88, 1.91], "Si": [2.19, 2.24]}, "widening_over_the_clean_boundary_A": -0.11, "grains'_slide_from_the_start_A": 0.14, "largest_change_in_a_distance_under_3.5_A_from_the_start_A": 0.79, "guest's_Bader_charge_e": -1.01}, "notes_on_the_results": {"doubts": ["From its start at the searched site the grains slid by 0.1 Å, and neighbours' distances changed by up to 0.8 Å. So the boundary has changed its form, and the added resistance includes that.", "In r²SCAN and PBEsol and LAK this cell or the clean one lacks the second, refined self-consistent run, so their difference is less sure."]}}], "the_boundary": {"about": "In r²SCAN, for the clean boundary in the periodic bicrystal. A bond joins unlike atoms within 2.88 Å. An atom is disturbed if its neighbours lie, as a root mean square, over a tenth of the shortest bond from their places in either grain.", "lattice_constants_A": [5.316, 5.316, 5.316], "energy_J_m2": 0.712, "excess_volume_A3_per_A2": 0.14, "repeat's_area_A2": 34.6, "the_boundary's_plane_is": "no mirror or glide plane", "disturbed_atoms_per_nm2": 43.3, "net_bonds_missing_per_nm2": 2.9, "shortest_distances_A": {"bicrystal": {"Co–Co": 2.41, "Co–Si": 2.22, "Si–Si": 2.42}, "bulk": {"Co–Co": 3.76, "Co–Si": 2.3, "Si–Si": 2.66}}}, "structure_at_2.89_guests_per_nm2": {"guest's_place_among_the_atoms_between_counted_from_0": 29, "repeat_in_the_plane_A": [[3.7587, 0.0, 0.0], [0.0, 9.2068, 0.0]], "lower_crystal": {"fills_the_heights_below_A": 2.696, "vectors_A": [[-3.7587, 0.0, 0.0], [0.0, -9.2068, 0.0], [1.8793, -3.0689, 1.085]], "atoms_A": [["Co", 2.818, 8.011, 6.494], ["Si", 2.818, 8.778, 8.664], ["Si", 2.818, 10.313, 13.004]]}, "atoms_between_A": [["Si", 0.938, 1.103, 3.238], ["Si", 0.939, 5.7, 3.247], ["Co", 0.939, 8.006, 3.232], ["Si", 2.818, 7.229, 4.311], ["Si", 2.814, 2.626, 4.334], ["Co", 2.819, 4.925, 4.321], ["Si", 0.939, 4.158, 5.405], ["Si", 0.939, 8.765, 5.405], ["Co", 0.933, 1.855, 5.424], ["Co", 2.818, 7.994, 6.479], ["Si", 2.812, 1.1, 6.52], ["Si", 2.82, 5.689, 6.485], ["Si", 0.939, 7.237, 7.56], ["Si", 0.931, 2.612, 7.602], ["Co", 0.944, 4.922, 7.577], ["Si", 2.817, 8.769, 8.62], ["Si", 2.825, 4.166, 8.678], ["Co", 2.808, 1.858, 8.72], ["Si", 0.948, 5.697, 9.699], ["Co", 0.944, 8.019, 9.746], ["Si", 0.915, 1.094, 9.83], ["Si", 2.818, 7.245, 10.714], ["Si", 2.724, 2.52, 10.854], ["Co", 2.829, 4.959, 10.871], ["Si", 0.976, 4.063, 11.706], ["Si", 0.916, 8.489, 11.945], ["Co", 0.704, 1.81, 12.153], ["Si", 2.866, 6.224, 12.949], ["Co", 2.945, 3.665, 13.026], ["C", 3.259, 1.912, 13.628], ["Co", 0.983, 7.137, 13.944], ["Si", 0.969, 0.292, 14.108], ["Si", 1.03, 4.816, 14.155], ["Si", 2.867, 7.9, 15.132], ["Co", 2.855, 1.014, 15.15], ["Si", 2.878, 3.303, 15.27], ["Si", 0.991, 6.416, 16.212], ["Co", 0.997, 4.091, 16.275], ["Si", 0.998, 1.776, 16.333], ["Co", 2.873, 7.155, 17.309], ["Si", 2.866, 0.241, 17.36], ["Si", 2.875, 4.867, 17.379], ["Si", 0.993, 7.915, 18.42], ["Si", 0.991, 3.326, 18.461], ["Co", 0.987, 1.012, 18.454], ["Si", 2.867, 1.796, 19.527], ["Si", 2.87, 6.406, 19.513], ["Co", 2.871, 4.097, 19.534], ["Si", 0.992, 4.87, 20.608], ["Si", 0.991, 0.262, 20.628], ["Co", 0.991, 7.17, 20.603]], "upper_crystal": {"fills_the_heights_above_A": 21.155, "vectors_A": [[3.7587, 0.0, 0.0], [0.0, 9.2068, 0.0], [-1.8793, 3.0689, 1.085]], "atoms_A": [["Co", 0.991, 10.244, 11.932], ["Si", 0.991, 9.477, 14.102], ["Si", 0.991, 7.942, 18.442]]}}, "run_times": ["r²SCAN relaxation between two leads, in our DFT code (87 atoms): 24 s on one H200.", "r²SCAN relaxation of a bicrystal and its third vector, in our DFT code (198 atoms): 199 s on 32 vCPUs (AMD EPYC 9755).", "r²SCAN relaxation of a bicrystal and its third vector, in our DFT code (198 atoms): 11 s on one H100.", "r²SCAN relaxation between two leads, in our DFT code, 2 runs (87 to 261 atoms): 106 to 615 s each on 32 vCPUs (AMD EPYC 9755).", "r²SCAN transmission in our DFT code, 3 runs (135 to 405 atoms): 70 to 414 s each on one H100.", "PBEsol transmission in our DFT code, 2 runs (135 to 405 atoms): 77 to 305 s each on one H100.", "LAK transmission in our DFT code, 3 runs (135 to 405 atoms): 63 to 469 s each on one H100.", "PBEsol transmission in our DFT code (135 atoms): 467 s on 32 vCPUs (AMD EPYC).", "r²SCAN relaxation of a bicrystal and its third vector, in our DFT code, 2 runs (66 atoms): 37 to 134 s each on 16 vCPUs (AMD EPYC)."]}